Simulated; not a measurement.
{"formula": "Y2Pd9Sn", "space_group": "P4/mmm", "property": "Mössbauer parameters", "of": {"nucleus": "119Sn"}, "method": {"name": "r²SCAN", "program": "dft", "known_error": "In our tests its isomer shifts missed 27 measured ones by 0.12 mm/s on average, and its splittings were typically a quarter off, and too large for tin(II)."}, "notes": ["The parameters are for atoms at rest. Velocities are for the γ ray of 23.87 keV. The splitting has the sign of eQVzz, for the excited level's tabulated quadrupole moment Q of −132 mb (Stone, IAEA, INDC(NDS)-0833, 2021).", "The isomer shift is against CaSnO₃ or SnO₂, from the density at the nucleus by a straight line that is fitted to the measured shifts of 27 sites. How well it ranks similar crystals hasn't been tested.", "Spin–orbit coupling is left out, which can move the gradients at and beside Sn. In our tests it moved some heavy elements' by next to nothing, and Bi's in Bi₂Se₃ by over half."], "structure": {"cell": {"a": 4.08, "c": 12.105}, "sites": [["Y", "2g", 0, 0, 0.3308], ["Pd", "1c", 0.5, 0.5, 0], ["Pd", "2e", 0, 0.5, 0.5], ["Pd", "2h", 0.5, 0.5, 0.3289], ["Pd", "4i", 0, 0.5, 0.1589], ["Sn", "1a", 0, 0, 0]], "relaxed_in": "r²SCAN", "starting_structure": "a calculated one from the Alexandria database"}, "values": {"sites": {"Sn": {"isomer_shift_mm_per_s": 1.73, "quadrupole_splitting_mm_per_s": 0.2, "Vzz_1e21_V_per_m2": -2.39, "asymmetry": 0, "Vzz_axis": "along c"}}}, "ground_state": {"method": "r²SCAN", "program": "dft", "energy_above_hull_meV_per_atom": 5, "magnetic_order": "none"}, "notes_on_the_results": {"notes": ["By Löwdin's projections, Sn's valence shell holds 1.43 s and 2.44 p electrons, of which the p orbital along the axis of Vzz holds 0.84 electrons, and the two across it 0.80 each on average. These counts move charge from anions to cations, so they compare only between sites with like neighbours, and to about 0.03 electron. In our tests an imbalance of under 0.2 electron followed the gradient poorly. In a few test crystals an s electron was worth about +3.6 mm/s of shift, and a p electron −0.4."]}, "run_times": {"this_property": ["r²SCAN single point with electric field gradients (12 atoms, 968 k-points): 15 s on 16 vCPUs (AMD EPYC).", "r²SCAN single point with electric field gradients (12 atoms, 432 k-points): 26 s on 4 vCPUs (AMD EPYC).", "r²SCAN single point (12 atoms, 432 k-points): 43 s on 4 vCPUs (AMD EPYC).", "Together these used 8.6 vCPU-minutes."]}}